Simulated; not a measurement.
{"property": "hyperfine couplings of a paramagnetic defect, as ESR and ENDOR would see them", "host": "wurtzite GaN", "formula": "GaN", "defect": "Al on a site of Ga next to Mn on a site of Ga", "symbol": "Al_Ga–Mn_Ga", "charge": 0, "spin_S": "2", "method": "Every coupling is calculated by DFT, and not measured, in the plane-wave PAW program VASP 6.6.1 (a patched build), with the tensors as in Szász, Hornos, Marsman and Gali (Phys. Rev. B 88, 075202). Each is under its method's name: the screened hybrid HSE06; DD-PBE0, an unscreened hybrid with a share of 1/ε∞ = 0.184 of exact exchange (with ε∞ from r²SCAN in our DFT code); the meta-GGA r²SCAN; or the GGA PBEsol. With less exact exchange a trapped carrier tends to spread further. The cell has 156 sites, on r²SCAN's lattice from our DFT code, with the Γ point alone, a cutoff of 405 eV and the PAW files Al_GW, Ga_d_GW, Mn_pv and N. The starting structure and the spin came from an earlier search over sites, shapes and spins, in r²SCAN and HSE06 in our DFT code. HSE06 relaxed it at that spin, aiming at forces under 0.05 eV/Å. Each method was then made self-consistent at that one structure and spin, from HSE06's orbitals. To show the one k-point's error, which is probably smaller in the hybrids, PBEsol was also run on a 2×2×2 Monkhorst–Pack mesh. The contact term includes VASP's perturbative term for the core's polarisation at Mn and N, which VASP finds with a GGA's potential in every method. It leaves out the frozen core's polarisation at Al and Ga. No zero-field splitting is given, since this method can't give one for spins on heavier atoms or on separate anions. The calculation is scalar-relativistic, with no spin–orbit coupling, and so has no g shift and no orbital term. It has no vibrations either. Nuclear spins, moments and abundances are from EasySpin's table, after Stone (IAEA INDC(NDS)-0658 and 0650).", "lab_check": "For transition-metal guests' own nuclei, the method missed its check against 28 measured couplings: HSE06's median error in a coupling's size was 39%, with 8 within 30%. DD-PBE0's was 39%, r²SCAN's 51% and PBEsol's 48%. Even the 16 d³ and d⁵ ions of V to Fe, which have little orbital moment, were all too small in size in HSE06, by 30 to 57%. The 5 d⁷ and d⁸ ions of Co, Ni and Cu, whose orbital term is left out, were all too large, by 15 to 216%. For nuclei other than transition-metal guests' own, the method passed its check against 73 measured couplings of 45 centres: HSE06's median error in a coupling's size was 7%, with 65 within 30%. DD-PBE0's was 7%, r²SCAN's 10% and PBEsol's 19%. HSE06's median error in 16 measured quadrupole couplings' sizes was 8%, and 58 of 71 centres had the point group of their source's model. Signs weren't checked, and many of the measured values were read from abstracts or from others' tables. Another 8 measured centres have no finished calculation.", "known_error": "In tests in HSE06 on a few centres, the largest coupling of the atom with the most spin changed by up to 7% in a cell twice as large (5 centres, in SiC, AlN, Si₃N₄ and HfO₂), by up to 3% with a higher cutoff and finer grids (9 centres), and by under 1% when relaxed further (10). In the first two of those tests, weaker couplings changed by up to 11% and 6%. All of those were at the Γ point. For five more centres in smaller cells of InGaZnO₄, In₂O₃ and ZnO, three of them at a mean-value point, the higher cutoff and finer grids changed none by over 4%. In narrower gaps the spin reaches further, and the errors are larger: for Se⁺ in Si, in PBEsol, 512 sites on a mesh changed the nearest Si's coupling by about 20%, and a weaker one by over a factor of two. Each PAW file was tested on a few small radicals or free ions, against all-electron X2C in PySCF in the same functional, with the coupling's operator by our own code. Each isotope below has VASP's error in a for the worst test with s-like spin, and for the worst with pure p or d spin, whose a comes from polarisation alone, where there was such a test. Those errors are percentages of the all-electron HSE06 value, and a positive one lies on the side away from zero. With p or d spin, much of r²SCAN's and PBEsol's difference from HSE06 in a is this error in the core's treatment, so b and the atoms' spins compare the functionals more fairly. The field gradients weren't tested in that way. Quadrupole couplings of B, Zn, Ga, Ge and In may be somewhat off. Searching 61 defects again, with three times the random moves, found a lower state at 7 of their 183 stable charges (4%).", "definitions": "Couplings are for H = S·A·I, with the state's whole spin S, and include the sign of the isotope's magnetic moment. The isotropic part a is the contact term. The axial part b is half of the dipolar principal value of largest size, so an axial tensor has a + 2b along its axis and a − b across it. At g = 2, 28.0 MHz splits a line by 1 mT. Vzz is the electric field gradient's principal value of largest size, and η is |Vxx − Vyy|/|Vzz|. In the methods other than HSE06, b and Vzz are from the principal values whose axes lie nearest to HSE06's. An atom's spin is the net spin, in electrons, of all the space that is nearer to it than to any other atom, so a vacancy's is shared among its neighbours. The parts by angular momentum are those within its PAW sphere, which misses much of a diffuse orbital and can take in some of a neighbour's. Places are in Å from the defect's middle. They and the axes are in the Cartesian frame of the primitive cell below. A small v is a vacancy.", "notes": ["Spin lies in the d shell of Mn. Except in high-spin d⁵ and octahedral d³, the missing orbital term can change its couplings by up to a factor of three, or even their sign.", "The quadrupole coupling of Al may be somewhat too small, through its PAW file."], "structure_in_HSE06": {"in_words": "One Mn lies on a 4-fold site of Ga, with 4 N at 1.95 to 2.02 Å. One Al lies on a 4-fold site of Ga, with 4 N at 1.87 to 1.90 Å. Those two atoms are 3.20 Å apart.", "atoms_as_element_x_y_z_spin": ["Mn 0.80 0.46 1.30 3.82", "Al -0.80 -0.46 -1.30 0.01", "N -0.82 -0.48 0.57 0.06", "N -2.35 0.45 -1.91 0.00", "N -0.79 -2.25 -1.91 0.00", "N 0.76 0.44 -1.89 0.00", "N 0.86 0.49 3.25 -0.03", "N 2.41 -0.51 0.71 0.02", "N 0.77 2.35 0.70 0.02"]}, "spin_on_all_atoms_by_element": {"HSE06": {"Al": 0.01, "Ga": 0.09, "Mn": 3.82, "N": 0.08}, "DD-PBE0": {"Al": 0.01, "Ga": 0.1, "Mn": 3.76, "N": 0.13}, "r²SCAN": {"Al": 0.01, "Ga": 0.11, "Mn": 3.72, "N": 0.15}, "PBEsol": {"Al": 0.01, "Ga": 0.14, "Mn": 3.56, "N": 0.29}, "PBEsol on the mesh": {"Al": 0.01, "Ga": 0.15, "Mn": 3.55, "N": 0.29}}, "isotopes": {"⁵⁵Mn": {"I": "5/2", "γ/2π_MHz/T": 10.529, "Q_barn": 0.33, "natural_abundance_percent": 100.0, "tests_on_radicals": {"with pure d spin": {"all_electron_a_in_HSE06_MHz": -291, "VASP's_error_percent": {"HSE06": -9, "r²SCAN": 13, "PBEsol": 0}}}}, "²⁷Al": {"I": "5/2", "γ/2π_MHz/T": 11.103, "Q_barn": 0.1466, "natural_abundance_percent": 100.0, "tests_on_radicals": {"with s-like spin": {"all_electron_a_in_HSE06_MHz": 640, "VASP's_error_percent": {"HSE06": -1, "r²SCAN": -5, "PBEsol": 0}}, "with pure p spin": {"all_electron_a_in_HSE06_MHz": -118, "VASP's_error_percent": {"HSE06": 4, "r²SCAN": 11, "PBEsol": -4}}, "VASP's_error_in_b_in_HSE06_percent": 0}}, "⁶⁹Ga": {"I": "3/2", "γ/2π_MHz/T": 10.248, "Q_barn": 0.171, "natural_abundance_percent": 60.108, "tests_on_radicals": {"with s-like spin": {"all_electron_a_in_HSE06_MHz": 1783, "VASP's_error_percent": {"HSE06": -1, "r²SCAN": -3, "PBEsol": 0}}, "with pure p spin": {"all_electron_a_in_HSE06_MHz": -310, "VASP's_error_percent": {"HSE06": 22, "r²SCAN": 31, "PBEsol": 5}}, "VASP's_error_in_b_in_HSE06_percent": -2}}, "¹⁴N": {"I": "1", "γ/2π_MHz/T": 3.078, "Q_barn": 0.02044, "natural_abundance_percent": 99.632, "tests_on_radicals": {"with s-like spin": {"all_electron_a_in_HSE06_MHz": 127, "VASP's_error_percent": {"HSE06": 2, "r²SCAN": 13, "PBEsol": 5}}, "with pure p spin": {"all_electron_a_in_HSE06_MHz": 26.2, "VASP's_error_percent": {"HSE06": 6, "r²SCAN": 67, "PBEsol": 22}}, "VASP's_error_in_b_in_HSE06_percent": 3}}}, "about_the_shells": "No symmetry was imposed on the runs. The approximate point group has those of the crystal's operations that keep the nearby atoms within 0.07 Å (0.2 Å in a flexible network, if its bonds match), and the main spins and their couplings within 15%, in HSE06 or on a mesh if one was run. Spins and tensors are averaged over it, since the supercell and its k-point often have less symmetry than the defect. Where they split like nuclei by more than that, the group found is too low. A shell is the nuclei of one element that lie about as far from the defect's middle and whose principal values match within about 5% of the largest, by symmetry or by chance. Its values are their mean, and its place, neighbours and axis are those of one of them. Only the defect's own atoms, those with the most spin and the most strongly coupled are given, and none that lies nearly as close to the defect's image in the next cell. The values are for one frozen structure, whose spin can be gathered on fewer atoms than ESR finds. A real centre that hops or tunnels between like distortions shows their average, and one on another of the host's sites may differ.", "approximate_point_group": "Cs", "shells": [{"nucleus": "⁵⁵Mn", "count": 1, "role": "the defect's own and the one with the most spin in HSE06", "place_Å": "0.80 0.46 1.30", "neighbours": "4 N at 1.95 to 2.02 Å", "spin_on_each_atom": {"HSE06": 3.82, "DD-PBE0": 3.761, "r²SCAN": 3.724, "PBEsol": 3.555, "PBEsol on the mesh": 3.552}, "spin_in_its_sphere_in_HSE06": {"s": 0.025, "p": 0.056, "d": 3.647}, "isotropic_a_MHz": {"HSE06": -97.9, "DD-PBE0": -95.7, "r²SCAN": -71.4, "PBEsol": -84.5, "PBEsol on the mesh": -84.1}, "core's_part_of_a_in_HSE06_MHz": -236, "axial_b_MHz": {"HSE06": 20.2, "DD-PBE0": 19.9, "r²SCAN": 18.7, "PBEsol": 18.0, "PBEsol on the mesh": 17.8}, "principal_values_in_HSE06_MHz": [-126, -110, -57.4], "axis_of_b_in_HSE06": "0.85 0.49 -0.21", "quadrupole_coupling_eQVzz/h_MHz": {"HSE06": -49.9, "DD-PBE0": -47.4, "r²SCAN": -43.6, "PBEsol": -36.7, "PBEsol on the mesh": -35.6}, "η_in_HSE06": 0.84}, {"nucleus": "²⁷Al", "count": 1, "role": "the defect's own", "place_Å": "-0.80 -0.46 -1.30", "from_the_nearest_atom_with_the_most_spin_Å": 3.2, "neighbours": "4 N at 1.87 to 1.90 Å", "spin_on_each_atom": {"HSE06": 0.008, "DD-PBE0": 0.008, "r²SCAN": 0.009, "PBEsol": 0.011, "PBEsol on the mesh": 0.011}, "spin_in_its_sphere_in_HSE06": {"s": 0.001, "p": 0.002, "d": 0.002}, "isotropic_a_MHz": {"HSE06": 2.83, "DD-PBE0": 3.07, "r²SCAN": 3.23, "PBEsol": 3.96, "PBEsol on the mesh": 4.03}, "axial_b_MHz": {"HSE06": 0.58, "DD-PBE0": 0.58, "r²SCAN": 0.57, "PBEsol": 0.57, "PBEsol on the mesh": 0.58}, "principal_values_in_HSE06_MHz": [3.99, 2.46, 2.03], "axis_of_b_in_HSE06": "0.38 0.22 0.90", "quadrupole_coupling_eQVzz/h_MHz": {"HSE06": 0.52, "DD-PBE0": 0.53, "r²SCAN": 0.53, "PBEsol": 0.57, "PBEsol on the mesh": 0.58}}, {"nucleus": "⁶⁹Ga", "count": 2, "place_Å": "2.42 -0.46 3.91", "from_the_nearest_atom_with_the_most_spin_Å": 3.2, "neighbours": "4 N at 1.94 to 1.95 Å", "spin_on_each_atom": {"HSE06": 0.01, "DD-PBE0": 0.011, "r²SCAN": 0.012, "PBEsol": 0.014, "PBEsol on the mesh": 0.014}, "spin_in_its_sphere_in_HSE06": {"s": 0.004, "p": 0.007, "d": 0.001}, "isotropic_a_MHz": {"HSE06": 16.4, "DD-PBE0": 17.2, "r²SCAN": 20.3, "PBEsol": 21.1, "PBEsol on the mesh": 21.6}, "axial_b_MHz": {"HSE06": 1.24, "DD-PBE0": 1.29, "r²SCAN": 1.34, "PBEsol": 1.48, "PBEsol on the mesh": 1.47}, "principal_values_in_HSE06_MHz": [18.8, 15.4, 14.9], "axis_of_b_in_HSE06": "0.78 -0.50 0.37", "quadrupole_coupling_eQVzz/h_MHz": {"HSE06": -3.22, "DD-PBE0": -3.18, "r²SCAN": -3.1, "PBEsol": -3.02, "PBEsol on the mesh": -3.05}, "η_in_HSE06": 0.91}, {"nucleus": "⁶⁹Ga", "count": 2, "place_Å": "3.98 0.45 1.33", "from_the_nearest_atom_with_the_most_spin_Å": 3.18, "neighbours": "4 N at 1.95 Å", "spin_on_each_atom": {"HSE06": 0.009, "DD-PBE0": 0.009, "r²SCAN": 0.01, "PBEsol": 0.013, "PBEsol on the mesh": 0.013}, "spin_in_its_sphere_in_HSE06": {"s": 0.003, "p": 0.004, "d": 0.002}, "isotropic_a_MHz": {"HSE06": 14.7, "DD-PBE0": 15.6, "r²SCAN": 18.0, "PBEsol": 19.5, "PBEsol on the mesh": 19.2}, "axial_b_MHz": {"HSE06": 0.85, "DD-PBE0": 0.87, "r²SCAN": 0.85, "PBEsol": 0.96, "PBEsol on the mesh": 0.94}, "principal_values_in_HSE06_MHz": [16.4, 14.3, 13.5], "axis_of_b_in_HSE06": "0.91 0.39 0.16", "quadrupole_coupling_eQVzz/h_MHz": {"HSE06": -1.97, "DD-PBE0": -2.0, "r²SCAN": -2.14, "PBEsol": -2.21, "PBEsol on the mesh": -2.22}, "η_in_HSE06": 0.91}, {"nucleus": "⁶⁹Ga", "count": 2, "place_Å": "-0.81 3.25 1.32", "from_the_nearest_atom_with_the_most_spin_Å": 3.22, "neighbours": "4 N at 1.92 to 1.95 Å", "spin_on_each_atom": {"HSE06": 0.012, "DD-PBE0": 0.012, "r²SCAN": 0.013, "PBEsol": 0.016, "PBEsol on the mesh": 0.016}, "spin_in_its_sphere_in_HSE06": {"s": 0.003, "p": 0.005, "d": 0.003}, "isotropic_a_MHz": {"HSE06": 14.1, "DD-PBE0": 15.0, "r²SCAN": 17.2, "PBEsol": 18.8, "PBEsol on the mesh": 20.1}, "axial_b_MHz": {"HSE06": 0.96, "DD-PBE0": 0.99, "r²SCAN": 1.02, "PBEsol": 1.1, "PBEsol on the mesh": 1.08}, "principal_values_in_HSE06_MHz": [16.0, 13.6, 12.7], "axis_of_b_in_HSE06": "0.80 -0.49 -0.34", "quadrupole_coupling_eQVzz/h_MHz": {"HSE06": 3.07, "DD-PBE0": 3.0, "r²SCAN": 3.0, "PBEsol": 2.69, "PBEsol on the mesh": 2.73}, "η_in_HSE06": 0.38}, {"nucleus": "⁶⁹Ga", "count": 2, "place_Å": "2.37 -0.47 -1.27", "from_the_nearest_atom_with_the_most_spin_Å": 3.15, "neighbours": "4 N at 1.94 to 1.97 Å", "spin_on_each_atom": {"HSE06": 0.004, "DD-PBE0": 0.004, "r²SCAN": 0.005, "PBEsol": 0.007, "PBEsol on the mesh": 0.007}, "spin_in_its_sphere_in_HSE06": {"s": 0.002, "p": 0.002}, "isotropic_a_MHz": {"HSE06": 11.3, "DD-PBE0": 11.9, "r²SCAN": 13.9, "PBEsol": 14.6, "PBEsol on the mesh": 15.2}, "axial_b_MHz": {"HSE06": 0.74, "DD-PBE0": 0.75, "r²SCAN": 0.73, "PBEsol": 0.84, "PBEsol on the mesh": 0.84}, "principal_values_in_HSE06_MHz": [12.7, 10.7, 10.4], "axis_of_b_in_HSE06": "-0.43 0.23 0.87", "quadrupole_coupling_eQVzz/h_MHz": {"HSE06": 5.09, "DD-PBE0": 5.14, "r²SCAN": 5.2, "PBEsol": 5.27, "PBEsol on the mesh": 5.34}, "η_in_HSE06": 0.24}, {"nucleus": "⁶⁹Ga", "count": 1, "place_Å": "-0.77 -0.45 3.88", "from_the_nearest_atom_with_the_most_spin_Å": 3.16, "neighbours": "4 N at 1.94 to 1.98 Å", "spin_on_each_atom": {"HSE06": 0.003, "DD-PBE0": 0.003, "r²SCAN": 0.004, "PBEsol": 0.006, "PBEsol on the mesh": 0.006}, "spin_in_its_sphere_in_HSE06": {"s": 0.002, "p": 0.002, "d": -0.001}, "isotropic_a_MHz": {"HSE06": 11.0, "DD-PBE0": 11.2, "r²SCAN": 13.4, "PBEsol": 12.3, "PBEsol on the mesh": 12.7}, "axial_b_MHz": {"HSE06": 0.63, "DD-PBE0": 0.63, "r²SCAN": 0.6, "PBEsol": 0.66, "PBEsol on the mesh": 0.63}, "principal_values_in_HSE06_MHz": [12.3, 10.5, 10.3], "axis_of_b_in_HSE06": "-0.52 -0.30 0.80", "quadrupole_coupling_eQVzz/h_MHz": {"HSE06": 7.55, "DD-PBE0": 7.57, "r²SCAN": 7.49, "PBEsol": 7.71, "PBEsol on the mesh": 7.74}, "η_in_HSE06": 0.66}, {"nucleus": "¹⁴N", "count": 1, "place_Å": "-0.82 -0.48 0.57", "from_the_nearest_atom_with_the_most_spin_Å": 2.02, "neighbours": "1 Al at 1.87 Å, 2 Ga at 1.94 Å and 1 Mn at 2.02 Å", "spin_on_each_atom": {"HSE06": 0.062, "DD-PBE0": 0.069, "r²SCAN": 0.076, "PBEsol": 0.09, "PBEsol on the mesh": 0.087}, "spin_in_its_sphere_in_HSE06": {"s": 0.003, "p": 0.023}, "isotropic_a_MHz": {"HSE06": 2.65, "DD-PBE0": 2.64, "r²SCAN": 3.64, "PBEsol": 2.21, "PBEsol on the mesh": 2.27}, "core's_part_of_a_in_HSE06_MHz": -0.47, "axial_b_MHz": {"HSE06": 0.66, "DD-PBE0": 0.68, "r²SCAN": 0.72, "PBEsol": 0.69, "PBEsol on the mesh": 0.67}, "principal_values_in_HSE06_MHz": [3.98, 2.63, 1.36], "quadrupole_coupling_eQVzz/h_MHz": {"HSE06": -1.37, "DD-PBE0": -1.35, "r²SCAN": -1.36, "PBEsol": -1.29, "PBEsol on the mesh": -1.28}, "η_in_HSE06": 0.22}], "agreement_between_methods": {"about": "Each is against HSE06. The overlap is 1 − Σ|s − s′|/Σ(|s| + |s′|) over all atoms, and is 1 where their spins are the same. The counts and the mean are over the shells above that have a principal value of 5 MHz or more in HSE06, and the mean is of the changes' sizes, in the principal value whose axis lies nearest to that of HSE06's largest.", "DD-PBE0": {"overlap_of_the_atoms'_spins": 0.99, "shells_with_the_same_sign_of_a": "6 of 6", "same_strongest_shell": true, "mean_change_in_the_largest_principal_value_percent": 4}, "r²SCAN": {"overlap_of_the_atoms'_spins": 0.98, "shells_with_the_same_sign_of_a": "6 of 6", "same_strongest_shell": true, "mean_change_in_the_largest_principal_value_percent": 21}, "PBEsol": {"overlap_of_the_atoms'_spins": 0.93, "shells_with_the_same_sign_of_a": "6 of 6", "same_strongest_shell": true, "mean_change_in_the_largest_principal_value_percent": 24}}, "host_crystal": {"space_group": "P6_3mc", "primitive_cell_Å": ["3.1839 0.0000 0.0000", "-1.5920 2.7574 0.0000", "0.0000 0.0000 5.1846"], "supercell_matrix": [[3, -1, 1], [-2, -3, 2], [1, -2, -2]], "nearest_image_Å": 12.6}, "run_times": ["a rough start in PBEsol or PBEsol+U, an HSE06 relaxation, and the couplings in HSE06 and then in the three other methods, and in PBEsol on a mesh, in VASP (156 atoms): 9,945 s on 32 vCPUs (AMD EPYC)."]}